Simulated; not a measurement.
{"formula": "ZnBr2", "space_group": "I4_1/acd", "property": "relaxed structure and ground state", "method": {"name": "vdW-DF2", "program": "VASP 6.6.1", "in_general": "The crystal is relaxed with density functional theory in VASP, a plane-wave PAW code, using vdW-DF2, a nonlocal van der Waals functional, with spin. DFT starts from a learned potential's guess (PET-MAD or PET-OMat) where that lies near the starting structure, and from the starting structure too where the guess goes far. A few collinear magnetic orders are tried wherever a moment survives, and the relaxation keeps the starting symmetry unless such an order lowers it. All this is at 0 K, for perfectly ordered crystals, without zero-point energy, spin–orbit coupling or a Hubbard U. VASP gives the energies, forces and stresses, and our own optimiser moves the atoms and the cell, with the stress corrected for the finite cutoff."}, "values": {"volume_Å3_per_atom": 32.11, "density_g_per_cm3": 3.88, "formation_energy_eV_per_atom": -0.929, "band_gap_eV": 2.52, "least_direct_gap_eV": 2.52, "magnetic_order": "none"}, "structure": {"origin_choice": 2, "cell": {"a": 11.658, "c": 22.68}, "sites": [["Zn", "32g", 0.1162, 0.1242, 0.3126], ["Br", "16d", 0, 0.25, 0.0043], ["Br", "16e", 0.2431, 0, 0.25], ["Br", "32g", 0.0083, -0.0013, 0.8754]], "relaxed_in": "vdW-DF2", "starting_structure": "a measured one from the Crystallography Open Database", "before_relaxation": {"space_group": "I4_1/acd", "origin_choice": 2, "cell": {"a": 11.389, "c": 21.773}, "sites": [["Zn", "32g", 0.1112, 0.1243, 0.3123], ["Br", "16d", 0, 0.25, 0.0043], ["Br", "16e", 0.2366, 0, 0.25], ["Br", "32g", 0.0135, 0.0028, 0.8754]]}}, "measured": ["Measured at an unlisted temperature: a = 11.389 Å and c = 21.773 Å (Zeitschrift für Kristallographie 166, 189, 1984; COD 8104393). The relaxed volume is 9.1% larger. In the measured cell, the relaxed fractional coordinates put every atom within 0.08 Å of its measured place."], "notes_on_the_results": {"notes": ["Relaxed ZnBr₂: space group I4_1/acd, 48 atoms in the primitive cell, 32.11 Å³ per atom, 3.88 g/cm³", "Neighbours: Zn has 4 Br (1 at 2.50, 2 at 2.51 and 1 at 2.52 Å) [ZnBr₄ tetrahedron, angles 105 to 112°]. Br1 has 2 Zn at 2.51 Å (106° apart). Br2 has 2 Zn at 2.51 Å (108° apart). Br3 has 2 Zn at 2.50 and 2.52 Å (106° apart). The shortest Zn–Zn distance is 3.99 Å.", "DFT ends in this structure both from the starting structure and from a learned potential's guess.", "Formation energy: −0.929 eV per atom, from hcp Zn (space group P6_3/mmc) and solid Br₂ (space group Cmce).", "Magnetism: no moments survive from a start with parallel spins.", "Band gap (vdW-DF2): 2.52 eV, direct, at Γ."]}, "run_times": {"this_calculation": ["The learned potential PET-MAD, first guess at the structure, which DFT may not use (48 atoms): 23 s on 4 vCPUs (AMD EPYC).", "VASP, vdW-DF2 single point, 3 runs (48 atoms): from 7.8 min to 11 min (both of those: 9 k-points, spin-polarised, light settings) on 32 vCPUs, summing to 30 min.", "The learned potential PET-OMat, finite-difference Hessian to precondition DFT's relaxation, 2 runs (48 atoms): 9 to 13 s each on 4 vCPUs (AMD EPYC).", "VASP, vdW-DF2 relaxation, 2 runs (48 atoms): 37 min (4 k-points, 9 steps) and 39 min (9 k-points, 7 steps) on 32 vCPUs.", "VASP, vdW-DF2 single point with band energies (48 atoms, 9 k-points, bands at 18 k-points): 16 min on 32 vCPUs (Intel Xeon).", "Together these used 65 vCPU-hours."]}}